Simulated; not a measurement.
{"formula": "C11H12Cl2", "space_group": "P-1", "property": "spin–orbit splittings at the band edges", "method": {"name": "r²SCAN with spin–orbit coupling", "program": "dft", "known_error": "In our tests on 11 semiconductors with no atom heavier than tellurium, r²SCAN's split-off energies were typically 5% under the measured ones (in Carrier and Wei, arXiv:cond-mat/0403409), while its gaps are usually too narrow, and its spin splittings have had only one test against measurement (Sakano et al., arXiv:1205.3005)."}, "notes": ["The bands, and so the gap, were made self-consistent with spin–orbit coupling, with no atom moved.", "The crystal has an inversion, which with time reversal keeps every level twofold, so no band's spins are split.", "Coordinates of k are in the reciprocal axes of the conventional cell.", "The remaining notes are on the crystal's structure and ground state.", "In a crystal of molecules, the gap in r²SCAN+rVV10 was typically 35 to 45% narrower than by G₀W₀ in our tests."], "structure": {"cell": {"a": 6.572, "b": 8.931, "c": 9.368, "alpha": 94.99, "beta": 106.88, "gamma": 102.8}, "sites": [["C", "2i", 0.0012, 0.224, -0.004], ["C", "2i", 0.2051, 0.3097, 0.1215], ["C", "2i", 0.2158, 0.2879, 0.9678], ["C", "2i", 0.2138, 0.023, 0.3816], ["C", "2i", 0.2301, 0.6597, 0.5673], ["C", "2i", 0.2683, 0.4405, 0.2502], ["C", "2i", 0.2721, 0.1567, 0.5117], ["C", "2i", 0.2732, 0.7921, 0.6953], ["C", "2i", 0.3371, 0.2936, 0.2715], ["C", "2i", 0.3409, 0.1803, 0.3769], ["C", "2i", 0.4568, 0.7484, 0.6558], ["H", "2i", 0.0579, 0.9011, 0.0154], ["H", "2i", 0.0433, -0.0175, 0.3106], ["H", "2i", 0.1254, 0.7152, 0.0425], ["H", "2i", 0.1375, 0.459, 0.2925], ["H", "2i", 0.1399, 0.2048, 0.5252], ["H", "2i", 0.1627, 0.6801, 0.4526], ["H", "2i", 0.1758, 0.5413, 0.5854], ["H", "2i", 0.2348, 0.8988, 0.6633], ["H", "2i", 0.2451, 0.7632, 0.7991], ["H", "2i", 0.3015, 0.9331, 0.4004], ["H", "2i", 0.3926, 0.5443, 0.2521], ["H", "2i", 0.3965, 0.1547, 0.6164], ["Cl", "2i", 0.2357, 0.4457, 0.8669], ["Cl", "2i", 0.3602, 0.1548, 0.9227]], "relaxed_in": "r²SCAN+rVV10", "starting_structure": "a measured one from the Crystallography Open Database"}, "values": {"r²SCAN_gap_without_the_coupling_eV": 4.87, "r²SCAN_gap_with_the_coupling_eV": 4.87, "valence_top_at": "zone-boundary point k = (0.5, 0, −0.5)", "conduction_bottom_at": "near k = (0.21, 0.31, −0.4)", "valence_spin_splitting_meV": 0, "valence_spin_splitting_coefficient_α_eV_Å": 0, "conduction_spin_splitting_meV": 0, "conduction_spin_splitting_coefficient_α_eV_Å": 0}, "ground_state": {"method": "r²SCAN+rVV10", "program": "dft", "energy_above_hull_meV_per_atom": 349, "magnetic_order": "none"}, "notes_on_the_results": {"notes": ["Without the coupling, neither edge is a threefold level that lies clear of the other bands, so no split-off energy is given.", "The remaining notes are on the crystal's structure and ground state.", "Its volume ends 6% smaller than in the measured structure from which it began. The calculation leaves out thermal and zero-point expansion."]}, "run_times": {"this_property": ["r²SCAN single point, 2 runs (50 atoms): 10 s (24 k-points) and 21 s (90 k-points) on 16 vCPUs (Intel Xeon).", "r²SCAN single point with band energies, 3 runs (50 atoms, 24 k-points): from 12 s (bands at 15 k-points) to 23 s (bands at 92 k-points) on 16 vCPUs (Intel Xeon), summing to 53 s.", "r²SCAN+SOC single point with band energies (50 atoms, 24 k-points, with a search for the band edges over many further k-points): 33 s on 16 vCPUs (Intel Xeon).", "Together these used 31 vCPU-minutes."]}}